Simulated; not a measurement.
{"formula": "NiPt", "space_group": "P4/mmm", "property": "dilute substitutional solute", "of": {"solute": "Sr"}, "method": {"name": "r²SCAN supercell, relaxed in a fixed cell and corrected for its strain", "program": "dft", "known_error": "In pure non-magnetic metals, plain r²SCAN missed 22 measured heats of solution by 0.13 eV on average and up to 0.5, 32 changes of volume by 0.6 Å³ and up to 3.8, with transition metals' the worst, and 18 bindings with a vacancy by 0.07 eV and up to 0.2, and all three heats at saturation were 0.3 to 0.7 eV too high; no compound was checked; no magnet was checked in this functional."}, "notes": ["One atom of Sr took the place of one of Ni or Pt in a ferromagnetic supercell of 64 atoms that repeats every 10.5 Å, and the atoms were relaxed in the fixed cell. Each of two unlike sites was calculated.", "No site between the atoms was calculated. Each relaxation kept its starting symmetry, so a lower form with less would have been missed. Zero-point motion and the entropy of vibrations are left out.", "The values leave out spin–orbit coupling.", "The remaining notes are on the crystal's structure and ground state.", "r²SCAN can give a metal moments that are too large, or that the real one lacks, and can choose the wrong order."], "caution": "Some of these results are doubtful; see the notes after them.", "structure": {"cell": {"a": 2.71, "c": 3.572}, "sites": [["Ni", "1a", 0, 0, 0], ["Pt", "1d", 0.5, 0.5, 0.5]], "relaxed_in": "r²SCAN", "starting_structure": "a calculated one from the Materials Project"}, "values": {"replaces": "Ni", "heat_of_solution_from_its_element_eV": 1.33, "chemical_potential_of_the_replaced_atom_for_that_heat_from_its_element_eV": -0.16, "heat_of_solution_at_saturation_eV": 3.96, "change_of_volume_Å3_per_solute_atom": 17.9}, "ground_state": {"method": "r²SCAN", "program": "dft", "energy_above_hull_meV_per_atom": 0, "magnetic_order": "ferromagnetic"}, "notes_on_the_results": {"notes": ["Its heat of solution on Ni is 1.33 eV, counted from fcc Sr (space group Fm-3m, ferromagnetic in r²SCAN, unlike the real metal; the moments lower it by about 8 meV per atom). That is for the growth of the host that favours the solute most, with a chemical potential, counted from the element at 0 K, of −0.16 eV for Ni, in equilibrium with solid Ni₃Pt₅ from Alexandria. It would be 1.95 eV on Pt, in the growth that favours each. So those differences aren't site preferences. In a growth in which the host is poorest in Ni, the Sr prefers the site of Ni to that of Pt by 0.73 eV. In a growth in which the host is poorest in Pt, the Sr prefers the site of Ni to that of Pt by 0.51 eV. At saturation the heat on Ni is 3.96 eV, with chemical potentials, counted from the elements at 0 K, of −2.52 eV for Sr and −0.05 eV for Ni, in equilibrium with solid Ni₃Pt from the Materials Project and solid SrPt₅ from the Materials Project. The higher that is, the less dissolves.", "Relaxing moves the nearest atoms: 8 Pt by 0.14 Å outwards on average; 4 Ni by 0.09 Å outwards on average. By the cell's stress and the host's bulk modulus, each atom of Sr would swell the crystal by 17.9 Å³, or 136% of a mean atom's volume. For the fixed cell's strain, 0.18 eV has been taken off its energy there. For so large a misfit, larger cells changed the heats by up to 0.2 eV in our tests. The Sr has next to no moment. It changes the crystal's net moment by −1.48 μB.", "The remaining notes are on the crystal's structure and ground state.", "Learned potentials relaxed some other structures of this formula and put them higher, and DFT didn't calculate them, so one may still be lower."]}, "run_times": {"this_property": ["Choice of a supercell: 3 s on 16 vCPUs (Intel Xeon).", "r²SCAN single point, 3 runs (2 atoms, 6,144 k-points, spin-polarised): 10 to 19 s each on 4 vCPUs (AMD EPYC), summing to 46 s.", "r²SCAN single point, 3 runs (64 atoms, 192 k-points, spin-polarised): 5.1 to 8.1 min each on 16 vCPUs (AMD EPYC), summing to 21 min.", "r²SCAN relaxation in a fixed cell, 4 runs (64 atoms, 3×3×3 k-mesh, spin-polarised): from 2.2 min to 3.4 min (both of those: 5 steps) on 16 vCPUs (AMD EPYC), summing to 11 min.", "Together these used 8.6 vCPU-hours.", "Its runs, timed or not, include those on the perfect crystal, but not any shared ones behind its elements' energies and its competing phases."]}}